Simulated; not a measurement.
{"formula": "PaRuB4", "space_group": "Cmmm", "property": "orbital make-up of the electronic states", "method": {"name": "r²SCAN, with Löwdin's projections of the states", "program": "our DFT code", "known_error": "In our tests on 61 crystals, our DFT code and VASP agreed within 0.05 eV on a centre and 1 point on a share nine times in ten, but another choice of orbitals often changes a share by 10 to 60% of itself, and typically moves a centre by 0.1 eV, or by 0.3 for an early metal's d and 0.7 for a metal's p."}, "notes": ["Our DFT code projects the states on free atoms' orbitals, made orthogonal by Löwdin's method, and our own script averages over energy, so counts and shares are approximate.", "A shell's centre is the mean energy of the middle 80% of its filled states, over all its element's atoms, and its marks are the means around their 10% and 90% points. Its count includes its share of the bonds, so a formally empty shell has one too.", "Energies are from the Fermi level, and states are counted down to −12 eV, or −17 for Pa 6d and B 2p. A shell may have gaps between its marks, so its centre is a mean and needn't be a level. Weight in a distant band can pull a mark far out, and the centre too.", "In reality the 5f states of Pa are much changed by spin–orbit coupling and by correlation, which are left out, so their figures are only a rough guide.", "Densities of states are of both spins, and are converged to about 5%, except beside narrow peaks and in dips. Those at the Fermi level are averaged over about 0.1 eV, so beside a steep edge they take in its tail.", "The rest of the states lies in shells that aren't named, such as most elements' outer s, or in no orbital, as between the atoms. Most metals' empty p shells aren't projected on, so their neighbours' counts and shares take in part of that weight.", "The d shell of Pa is wide enough to take in part of the neighbours' states, so its weight in the filled states and at the Fermi level can be too high.", "The remaining notes are on the crystal's structure and ground state.", "Few compounds of Pa have been made, so a missing competing phase is likelier than usual.", "DFT can miss strong correlation in the 5f bands of protactinium, so the real states at the Fermi level may be quite different."], "structure": {"cell": {"a": 7.339, "b": 9.412, "c": 3.597}, "sites": [["Pa", "4i", 0, 0.1999, 0], ["Ru", "4g", 0.311, 0, 0], ["B", "4h", 0.1222, 0, 0.5], ["B", "4j", 0, 0.4089, 0.5], ["B", "8q", 0.2229, 0.3417, 0.5]], "relaxed_in": "r²SCAN", "starting_structure": "a calculated one from the Alexandria database"}, "values": {"filled_shells": {"Pa 6d": {"electrons_per_atom": 2.8, "centre_eV": -4.78, "lower_mark_eV": -10.4, "upper_mark_eV": -1.2}, "Pa 5f": {"electrons_per_atom": 1.7, "centre_eV": -1.95, "lower_mark_eV": -5.7, "upper_mark_eV": -0.2}, "Ru 4d": {"electrons_per_atom": 6.9, "centre_eV": -3.6, "lower_mark_eV": -7.0, "upper_mark_eV": -1.3}, "B 2p": {"electrons_per_atom": 2.3, "centre_eV": -4.93, "lower_mark_eV": -9.6, "upper_mark_eV": -2.0}}, "states_at_the_fermi_level_per_eV_per_atom": 0.4, "mean_states_per_eV_per_atom_in_ranges_from_the_fermi_level": {"−1.5 to 0 eV": 0.27, "−0.3 to 0 eV": 0.37, "0 to 0.3 eV": 0.38, "0 to 1.5 eV": 0.91}, "shares_at_the_fermi_level_percent": {"Pa 5f": 45, "Ru 4d": 23, "B 2p": 18, "Pa 6d": 11, "the rest": 3}, "states_at_the_fermi_level_per_eV_per_atom_of_its_element": {"Pa 6d": 0.28, "Pa 5f": 1.08, "Ru 4d": 0.56, "B 2p": 0.11}}, "ground_state": {"method": "r²SCAN", "program": "our DFT code", "energy_above_hull_meV_per_atom": 0, "magnetic_order": "none"}, "notes_on_the_results": {"notes": ["Within 1.5 eV of the Fermi level the density of states, per eV and atom and averaged over about 0.1 eV, is highest (1.68) at the upper end of that range. Within 1.5 eV of the Fermi level it is lowest (0.15) at −1.10 eV."]}, "run_times": {"this_property": ["Our DFT code, r²SCAN single point with density of states (12 atoms, 360 k-points, 2,592-point k-mesh for the density of states): 39 s on 16 vCPUs (Intel Xeon)."]}}